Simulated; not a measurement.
{"formula": "Cr2VO6", "space_group": "Pbcn", "property": "orbital make-up of the electronic states", "method": {"name": "r²SCAN+U (U = 1 eV on Cr and 1 eV on V), with Löwdin's projections of the states", "program": "our DFT code", "known_error": "In our tests on eleven compounds of Cr to Ni, VASP's U, which acts on other orbitals than our DFT code's, gave the d states 1 to 9 points more of the valence edge, in one made the lowest empty state another band's, and moved the d states' centre up by up to 0.4 eV and the anion's p down by up to 0.6 in the five where those were compared, while another choice of orbitals often changes a share by 10 to 60% of itself."}, "notes": ["Our DFT code projects the states on free atoms' orbitals, made orthogonal by Löwdin's method, and our own script averages over energy, so counts and shares are approximate.", "A shell's centre is the mean energy of the middle 80% of its filled states, over all its element's atoms, and its marks are the means around their 10% and 90% points. Its count includes its share of the bonds, so a formally empty shell has one too.", "What a shell has below the lowest energy that is counted, as in the 2s bands of N, O and F, is left out, so its count can be short.", "Energies are from the Fermi level, and states are counted down to −12 eV. A shell may have gaps between its marks, so its centre is a mean and needn't be a level. Weight in a distant band can pull a mark far out, and the centre too.", "The U lowers the filled states of the shell that it acts on and raises the empty ones, so these figures depend on its size.", "Densities of states are of both spins, and are converged to about 5%, except beside narrow peaks and in dips. Those at the Fermi level are averaged over about 0.1 eV, so beside a steep edge they take in its tail.", "The rest of the states lies in shells that aren't named, such as most elements' outer s, or in no orbital, as between the atoms. Most metals' empty p shells aren't projected on, so their neighbours' counts and shares take in part of that weight.", "The remaining notes are on the crystal's structure and ground state.", "r²SCAN+U can choose the wrong magnetic order, or give one to a crystal that really has none."], "caution": "The crystal's structure or ground state is in some doubt; see the notes after the results.", "structure": {"cell": {"a": 4.372, "b": 16.333, "c": 4.812}, "sites": [["Cr", "4c", 0, 0.0512, 0.25], ["Cr", "4c", 0, 0.7186, 0.25], ["V", "4c", 0, 0.3887, 0.25], ["O", "8d", 0.2265, 0.2935, 0.0855], ["O", "8d", 0.2247, 0.3711, 0.5707], ["O", "8d", 0.2388, 0.0411, 0.5917]], "relaxed_in": "r²SCAN+U (U = 1 eV on Cr and 1 eV on V)", "starting_structure": "a calculated one from the Materials Project"}, "values": {"filled_shells": {"Cr 3d": {"electrons_per_atom": 4.0, "centre_eV": -3.11, "lower_mark_eV": -6.1, "upper_mark_eV": -0.7}, "V 3d": {"electrons_per_atom": 2.8, "centre_eV": -4.61, "lower_mark_eV": -6.4, "upper_mark_eV": -1.5}, "O 2p": {"electrons_per_atom": 4.8, "centre_eV": -3.94, "lower_mark_eV": -6.2, "upper_mark_eV": -1.6}}, "states_at_the_fermi_level_per_eV_per_atom": 0.076, "mean_states_per_eV_per_atom_in_ranges_from_the_fermi_level": {"−1.5 to 0 eV": 0.37, "−0.3 to 0 eV": 0.23, "0 to 0.3 eV": 0.08, "0 to 1.5 eV": 0.24}, "shares_at_the_fermi_level_percent": {"O 2p": 52, "Cr 3d": 41, "V 3d": 4, "the rest": 3}, "states_at_the_fermi_level_per_eV_per_atom_of_its_element": {"Cr 3d": 0.14, "V 3d": 0.028, "O 2p": 0.059}}, "ground_state": {"method": "r²SCAN+U", "program": "our DFT code", "energy_above_hull_meV_per_atom": 48, "magnetic_order": "ferromagnetic"}, "notes_on_the_results": {"notes": ["Within 1.5 eV of the Fermi level the density of states, per eV and atom and averaged over about 0.1 eV, is highest (0.94) at the upper end of that range. Unaveraged, it is under 0.002, as in a gap or a very light band, from about +0.61 to +0.86 eV.", "The remaining notes are on the crystal's structure and ground state.", "Another structure of this formula, one from the Materials Project in space group P4_2/mnm, lies 9 meV per atom below the crystal.", "The electrons with a U may settle in several states, and this is the lowest that a search found in this cell.", "The crystal comes out as a metal with its U, which suits insulators: a U favours moments, and an order of charges or orbitals that would open a gap can be missed."]}, "run_times": {"this_property": ["Our DFT code, r²SCAN+U single point with density of states (36 atoms, 192 k-points, 840-point k-mesh for the density of states, spin-polarised): 3.1 min on 16 vCPUs (AMD EPYC)."]}}